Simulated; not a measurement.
{"formula": "Lu3ScO6", "space_group": "R-3", "property": "point defect", "of": {"defect": "Cl on O's site", "site": ["O", "18f", 0.0258, 0.2112, 0.4024]}, "method": {"name": "HSE06 supercell at one k-point, with the atoms held where r²SCAN left them after a search in PBEsol, and corrected for its size", "program": "VASP 6.6.1, with our DFT code for the band gap and the permittivities, and pydefect 0.10.1 for the correction"}, "notes": ["Charges from +1 to −1 were calculated, in a supercell of 80 atoms whose images lie 10.8 Å apart. There, at one mean-value k-point, away from Γ, VASP relaxed twelve defect structures with PBEsol, and then, with r²SCAN, the best at each charge that the defect held. A relaxation stops, often at its first step in the second functional, once it is predicted to gain under 4 meV more in the first or 8 meV in the second, and that gain is counted. One that runs out of steps may have up to 50 meV left. The size correction (after Kumagai and Oba) uses a static permittivity of 11.4 to 13.1 by axis. Of two sites it is on the one that is lowest at a charge of +1, by 0.87 eV in PBEsol. Its other charges were started only there, and on another site its levels may differ.", "Only the nearest neighbours are listed, so longer bonds may be left out.", "The remaining notes are on the crystal's structure and ground state.", "The gap in r²SCAN is typically 20 to 30% too narrow, by our tests."], "caution": "Some of these results are doubtful; see the notes after them.", "values": {"host_band_gap_eV": 5.95, "stable_charges": null, "transition_levels": [{"charges": "+1/0", "above_valence_band_eV": null, "below_conduction_band_eV": null}, {"charges": "0/-1", "above_valence_band_eV": null, "below_conduction_band_eV": null}]}, "structure": {"cell": {"a": 9.266, "c": 10.786}, "sites": [["Lu", "18f", 0.0411, 0.2666, 0.2062], ["Sc", "3a", 0, 0, 0], ["Sc", "3b", 0, 0, 0.5], ["O", "18f", 0.0258, 0.2112, 0.4024], ["O", "18f", 0.0279, 0.1865, 0.8771]], "relaxed_in": "r²SCAN", "starting_structure": "a guess, made by putting other elements into another crystal's structure, and relaxing or resizing it with learned potentials"}, "ground_state": {"method": "r²SCAN", "program": "our DFT code", "energy_above_hull_meV_per_atom": 0, "magnetic_order": "none"}, "notes_on_the_results": {"notes": ["VASP then ran HSE06 on four of the defect's structures and on the perfect cell, with the atoms held. Those are the states that were stable in r²SCAN or might become so, and the hybrid hasn't tested any other charge. The valence-band top is the perfect cell's highest level, moved by r²SCAN's step from its k-point to the true top, and the gap of 6.0 eV is HSE06's by our DFT code.", "As the Fermi level rises through the gap, the defect's charge seems to go from +1 to 0, then −1. (+1/0) isn't settled: at a charge of 0, the study in r²SCAN, with self-interaction taken out, traps its electron, and the hybrid binds it less than that study does, and by under 0.6 eV if at all, on a structure from that study. Whatever that state's energy, the charges +1 and −1 cross 5.44 eV above the valence-band top and 0.51 eV below the conduction-band bottom, so the donor level is at least that deep. (0/−1) isn't settled: at a charge of 0, the study in r²SCAN, with self-interaction taken out, traps its electron, and the hybrid binds it less than that study does, and by under 0.6 eV if at all, on a structure from that study. The charge of −1 may not be stable at all, since the state at a charge of 0 may lie lower.", "Counting from the valence-band top, the study from r²SCAN's energies, in the same gap, has (+1/0) at 4.97 eV; (0/−1) unsettled at 5.70 eV. That study's energy at a charge of 0 isn't plain r²SCAN's, whose self-interaction tends to spread a carrier. The trapped electron's energy is taken from its orbital, as calculated in the same structure without that carrier.", "At a charge of +1, it has 1 Sc at 2.49 Å, 3 Lu at 2.51 to 2.76 Å and 4 O at 2.89 to 3.01 Å, where O had 1 Sc at 2.13 Å, 3 Lu at 2.16 to 2.29 Å and 3 O at 2.80 to 3.20 Å, and lies 0.5 Å off the site. At a charge of −1, it has 3 Lu at 2.56 to 2.74 Å, 1 Sc at 2.58 Å and 7 O at 2.87 to 3.12 Å, where O had 1 Sc at 2.13 Å, 3 Lu at 2.16 to 2.29 Å and 6 O at 2.80 to 3.20 Å, and lies 0.4 Å off the site.", "With self-interaction taken out, the study in r²SCAN traps an electron 0.98 eV from the conduction-band bottom, at a charge of 0. Methods can differ by half an eV or more on such a carrier, even on one structure.", "These further numbers aren't settled. A state at a charge of 0 isn't counted, since a carrier is bound less than in r²SCAN with its self-interaction taken out. If it is counted, then by HSE06's own states, at +1, 0 and −1, (+1/0) lies 0.59 eV below the conduction-band bottom, and (0/−1) lies 0.44 eV below the conduction-band bottom.", "HSE06 often makes so wide a gap too narrow, by a few tenths of an eV or, in the widest, by over 2 eV, so levels may lie further from one edge or both than is given, and one just inside the true gap may be missed."], "on_the_method": {"known_error": "Twenty donors' levels were 0.13 eV from measured ones on average, but the eight deeper than 0.1 eV were 0.3 off and the worst 1.2."}}, "run_times": {"this_property": ["Our DFT code, r²SCAN single point (20 atoms, 54 k-points): 12 s on 4 vCPUs (AMD EPYC).", "Our DFT code, HSE06 single point (20 atoms, 3×3×3 k-mesh): 44 s on 16 vCPUs (AMD EPYC).", "Our DFT code, r²SCAN single point with band energies (20 atoms, 81 k-points, bands at 4 k-points): 15 s on 4 vCPUs (AMD EPYC).", "Our DFT code, r²SCAN DFPT Γ-point phonons, permittivity and Born charges with their ground state (20 atoms, 54 k-points, further k-points of its own for the field's response): 61 s on 16 vCPUs (AMD EPYC).", "pydefect, finite-size charge corrections, 21 runs: 2 to 4 s each on 4 vCPUs, summing to 51 s.", "Its runs, timed or not, include those on the perfect crystal, and the semilocal search for the defect's structures."]}}